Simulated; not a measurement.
{"formula": "CoO2", "space_group": "Pbcn", "property": "magnetic ground state among collinear orders", "method": {"name": "r²SCAN+U (U = 2.3 eV on Co)", "program": "dft", "known_error": "On oxides and halides with a U in our tests, it told rightly whether a magnet has a net moment or is an antiferromagnet in 158 of 184, missed measured ordered moments by 0.3 μB on average, and gave an order to 10 of 11 that really have none. Its competing phases and elements may have used any of our builds. Put on one zero, their energies agreed within 0.13 meV per atom in nine of ten, but about one magnetic run in fifty ended in another state."}, "notes": ["The moments are spins alone, and a site's is that within a sphere whose radius is about 0.4 of its atom's shortest bond."], "caution": "Some of these results are doubtful; see the notes after them.", "structure": {"cell": {"a": 3.988, "b": 5.282, "c": 4.797}, "sites": [["Co", "4c", 0, 0.1386, 0.25], ["O", "8d", 0.2492, 0.1105, 0.5767]], "relaxed_in": "r²SCAN+U (U = 2.3 eV on Co)", "starting_structure": "a calculated one from the Open Quantum Materials Database"}, "values": {"magnetic_order": "ferromagnetic", "kind_of_order_is_decided_in_this_method": true, "net_moment_μB_per_formula_unit": 1.0, "magnetisation_T": 0.46, "site_moments_μB": {"Co": 0.22, "O": 0.36}, "spin_polarisation_at_fermi_level_percent": -100, "whole_band_gap_of_the_insulating_spin_eV": 2.02, "list_of_orders": [{"order": "parallel spins", "energy_meV_per_magnetic_atom": 0}, {"order": "spins opposed in half of the O–O pairs at 2.42 Å, half at 2.59 Å and all at 2.67 Å (no moment on Co)", "energy_meV_per_magnetic_atom": 29}, {"order": "spins opposed in half of the O–O pairs at 2.42 Å, half at 2.59 Å and half at 2.67 Å (0.1 μB on Co)", "energy_meV_per_magnetic_atom": 36}, {"order": "spins opposed in none of the O–O pairs at 2.42 Å, half at 2.59 Å and none at 2.67 Å (0.1 μB on Co)", "energy_meV_per_magnetic_atom": 44}]}, "ground_state": {"method": "r²SCAN+U", "program": "dft", "energy_above_hull_meV_per_atom": 140}, "notes_on_the_results": {"notes": ["By their coarse meshes of k-points, the list's energies can be several meV off.", "The polarisation is averaged over about 0.1 eV, and is negative since it favours the minority spin.", "Another structure of this formula, one from our own calculations in space group Pnnm, lies 11 meV per atom below the crystal.", "This is the lowest state found from 19 collinear starts. The list's distances and energies, per Co, are from rougher runs with fewer k-points, on the structure relaxed from parallel spins. With the two compared states relaxed and with the full k-points, the best other state lies 25 meV per Co higher. The list leaves out further states, from +45 up.", "It is a half-metal, with its gap in the majority spin.", "The crystal comes out as a metal with its U, which suits insulators: a U favours moments, and an order of charges or orbitals that would open a gap can be missed."]}}